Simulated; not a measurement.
{"series": "Core levels of the products of the adsorption of TaCl5 on bare silicides and aluminides", "what_changes": "the compound", "about": "These values are gathered from the members' own records, and the series may have further members that aren't given here. A pair of members is compared in the methods that have both. The methods disagree on it if two put it in opposite orders, each by more than any stated margin, and it's otherwise too close to tell if one is within that margin. Signs are counted likewise. A percentage is null where the mean size is within the margin. Agreement between methods doesn't show that they're right.", "quantities": [{"quantity": "Ta 4f7/2 binding energy from the Fermi level, in eV", "methods_and_checks": ["Plane-wave PAW DFT in VASP 6.6.1, as the difference of total energies with and without a core hole, corrected on a surface for the hole's periodic images. Each functional takes the same structure, which r²SCAN+rVV10 in our DFT code relaxed, mostly from a learned potential's proposal. Each element's binding energies are tied to one measured line, so the functionals' agreement on their size shows little, and it's their changes between members that test them. The runs have a frozen core, and on our test molecules r²SCAN's 2p shifts of Al, Si, P and S were on average 6 to 7% larger than all-electron PySCF's, by up to 0.6 eV, and some metals' were off by as large a share or more. A small shift whose initial- and final-state parts nearly cancel can be off by a larger one. A member with unlike atoms of an element gives the sort that its note names. Unless the quantity names an element, that atom can be of another element from one member to the next, as the one that binds comes first. Outside metals each face has its own zero, its vacuum level, so a change of binding energy between faces includes that of their potentials, and spectra wouldn't show it as it stands. Members can differ in their site and coverage, and their own records have the known errors."], "members": [{"member": "bare C54-TiSi₂(001)", "note": "4f7/2 of Ta in Cl4Ta, bonded to 4 Cl, and to 2 Si and 2 Ti of the surface; its sort is unchecked against measurements", "r²SCAN": 23.58, "RPBE": 23.41, "PBEsol": 23.36}, {"member": "bare CoSi₂(111), ending in a Si–Co–Si trilayer", "note": "4f7/2 of Ta in Cl3Ta, bonded to 3 Cl, and to 4 Si and 3 Co of the surface; its sort is unchecked against measurements", "r²SCAN": 23.39, "RPBE": 23.23, "PBEsol": 23.18}, {"member": "bare NiSi(010), in the setting Pnma, whose b is the shortest axis", "note": "4f7/2 of Ta in Cl3Ta, bonded to 3 Cl, and to Si and 2 Ni of the surface; its sort is unchecked against measurements", "r²SCAN": 24.38, "RPBE": 24.14, "PBEsol": 24.08}, {"member": "bare RuAl(110)", "note": "4f7/2 of Ta in Cl4Ta, bonded to 4 Cl, and to 2 Ru and 2 Al of the surface; its sort is unchecked against measurements", "r²SCAN": 24.26, "RPBE": 24.06, "PBEsol": 24.0}], "agreement": {"margin": 0.1, "all methods": {"on_each_member's_sign": {"agree": 4, "disagree": 0}, "on_each_pair's_order": {"agree": 5, "disagree": 0, "too_close_to_tell": 1}}, "RPBE against r²SCAN": {"on_each_member's_sign": {"agree": 4, "disagree": 0}, "on_each_pair's_order": {"agree": 5, "disagree": 0, "too_close_to_tell": 1}, "mean_difference": -0.192, "mean_absolute_difference_as_percent_of_the_mean_size": 0.8, "mean_absolute_difference_in_changes_between_members_as_percent_of_their_mean_size": 7.4}, "PBEsol against r²SCAN": {"on_each_member's_sign": {"agree": 4, "disagree": 0}, "on_each_pair's_order": {"agree": 5, "disagree": 0, "too_close_to_tell": 1}, "mean_difference": -0.248, "mean_absolute_difference_as_percent_of_the_mean_size": 1.0, "mean_absolute_difference_in_changes_between_members_as_percent_of_their_mean_size": 8.5}}}, {"quantity": "shift from free TaCl5's Ta bonded to 5 Cl, in eV", "methods_and_checks": ["Plane-wave PAW DFT in VASP 6.6.1, as the difference of total energies with and without a core hole, corrected on a surface for the hole's periodic images. Each functional takes the same structure, which r²SCAN+rVV10 in our DFT code relaxed, mostly from a learned potential's proposal. Each element's binding energies are tied to one measured line, so the functionals' agreement on their size shows little, and it's their changes between members that test them. The runs have a frozen core, and on our test molecules r²SCAN's 2p shifts of Al, Si, P and S were on average 6 to 7% larger than all-electron PySCF's, by up to 0.6 eV, and some metals' were off by as large a share or more. A small shift whose initial- and final-state parts nearly cancel can be off by a larger one. A member with unlike atoms of an element gives the sort that its note names. Unless the quantity names an element, that atom can be of another element from one member to the next, as the one that binds comes first. Outside metals each face has its own zero, its vacuum level, so a change of binding energy between faces includes that of their potentials, and spectra wouldn't show it as it stands. Members can differ in their site and coverage, and their own records have the known errors."], "members": [{"member": "bare C54-TiSi₂(001)", "note": "4f7/2 of Ta in Cl4Ta, bonded to 4 Cl, and to 2 Si and 2 Ti of the surface; counted from free TaCl5's Ta bonded to 5 Cl; its sort is unchecked against measurements", "r²SCAN": -6.5, "RPBE": -6.23, "PBEsol": -6.05}, {"member": "bare CoSi₂(111), ending in a Si–Co–Si trilayer", "note": "4f7/2 of Ta in Cl3Ta, bonded to 3 Cl, and to 4 Si and 3 Co of the surface; counted from free TaCl5's Ta bonded to 5 Cl; its sort is unchecked against measurements", "r²SCAN": -5.16, "RPBE": -5.02, "PBEsol": -4.87}, {"member": "bare NiSi(010), in the setting Pnma, whose b is the shortest axis", "note": "4f7/2 of Ta in Cl3Ta, bonded to 3 Cl, and to Si and 2 Ni of the surface; counted from free TaCl5's Ta bonded to 5 Cl; its sort is unchecked against measurements", "r²SCAN": -4.75, "RPBE": -4.63, "PBEsol": -4.44}, {"member": "bare RuAl(110)", "note": "4f7/2 of Ta in Cl4Ta, bonded to 4 Cl, and to 2 Ru and 2 Al of the surface; counted from free TaCl5's Ta bonded to 5 Cl; its sort is unchecked against measurements", "r²SCAN": -4.84, "RPBE": -4.66, "PBEsol": -4.46}], "agreement": {"margin": 0.1, "all methods": {"on_each_member's_sign": {"agree": 4, "disagree": 0}, "on_each_pair's_order": {"agree": 5, "disagree": 0, "too_close_to_tell": 1}}, "RPBE against r²SCAN": {"on_each_member's_sign": {"agree": 4, "disagree": 0}, "on_each_pair's_order": {"agree": 5, "disagree": 0, "too_close_to_tell": 1}, "mean_difference": 0.177, "mean_absolute_difference_as_percent_of_the_mean_size": 3.3, "mean_absolute_difference_in_changes_between_members_as_percent_of_their_mean_size": 8.8}, "PBEsol against r²SCAN": {"on_each_member's_sign": {"agree": 4, "disagree": 0}, "on_each_pair's_order": {"agree": 5, "disagree": 0, "too_close_to_tell": 1}, "mean_difference": 0.357, "mean_absolute_difference_as_percent_of_the_mean_size": 6.7, "mean_absolute_difference_in_changes_between_members_as_percent_of_their_mean_size": 9.9}}}, {"quantity": "Cl 2p3/2 binding energy from the Fermi level, in eV", "methods_and_checks": ["Plane-wave PAW DFT in VASP 6.6.1, as the difference of total energies with and without a core hole, corrected on a surface for the hole's periodic images. Each functional takes the same structure, which r²SCAN+rVV10 in our DFT code relaxed, mostly from a learned potential's proposal. Each element's binding energies are tied to one measured line, so the functionals' agreement on their size shows little, and it's their changes between members that test them. The runs have a frozen core, and on our test molecules r²SCAN's 2p shifts of Al, Si, P and S were on average 6 to 7% larger than all-electron PySCF's, by up to 0.6 eV, and some metals' were off by as large a share or more. A small shift whose initial- and final-state parts nearly cancel can be off by a larger one. A member with unlike atoms of an element gives the sort that its note names. Unless the quantity names an element, that atom can be of another element from one member to the next, as the one that binds comes first. Outside metals each face has its own zero, its vacuum level, so a change of binding energy between faces includes that of their potentials, and spectra wouldn't show it as it stands. Members can differ in their site and coverage, and their own records have the known errors."], "members": [{"member": "bare C54-TiSi₂(001)", "note": "2p3/2 of Cl, bonded to Ti of the surface; its sort is unchecked against measurements", "r²SCAN": 198.06, "RPBE": 198.09, "PBEsol": 198.13}, {"member": "bare CoSi₂(111), ending in a Si–Co–Si trilayer", "note": "2p3/2 of Cl, bonded to Si and Co of the surface; its sort is unchecked against measurements", "r²SCAN": 198.71, "RPBE": 198.75, "PBEsol": 198.8}, {"member": "bare NiSi(010), in the setting Pnma, whose b is the shortest axis", "note": "2p3/2 of Cl, bonded to Si of the surface; its sort is unchecked against measurements", "r²SCAN": 198.61, "RPBE": 198.61, "PBEsol": 198.63}, {"member": "bare RuAl(110)", "note": "2p3/2 of Cl, bonded to Al and 2 Ru of the surface; its sort is unchecked against measurements", "r²SCAN": 198.89, "RPBE": 198.93, "PBEsol": 198.99}], "agreement": {"margin": 0.1, "all methods": {"on_each_member's_sign": {"agree": 4, "disagree": 0}, "on_each_pair's_order": {"agree": 5, "disagree": 0, "too_close_to_tell": 1}}, "RPBE against r²SCAN": {"on_each_member's_sign": {"agree": 4, "disagree": 0}, "on_each_pair's_order": {"agree": 5, "disagree": 0, "too_close_to_tell": 1}, "mean_difference": 0.0275, "mean_absolute_difference_as_percent_of_the_mean_size": 0.0, "mean_absolute_difference_in_changes_between_members_as_percent_of_their_mean_size": 5.0}, "PBEsol against r²SCAN": {"on_each_member's_sign": {"agree": 4, "disagree": 0}, "on_each_pair's_order": {"agree": 5, "disagree": 0, "too_close_to_tell": 1}, "mean_difference": 0.07, "mean_absolute_difference_as_percent_of_the_mean_size": 0.0, "mean_absolute_difference_in_changes_between_members_as_percent_of_their_mean_size": 10.0}}}, {"quantity": "shift from free TaCl5's Cl bonded to Ta, in eV", "methods_and_checks": ["Plane-wave PAW DFT in VASP 6.6.1, as the difference of total energies with and without a core hole, corrected on a surface for the hole's periodic images. Each functional takes the same structure, which r²SCAN+rVV10 in our DFT code relaxed, mostly from a learned potential's proposal. Each element's binding energies are tied to one measured line, so the functionals' agreement on their size shows little, and it's their changes between members that test them. The runs have a frozen core, and on our test molecules r²SCAN's 2p shifts of Al, Si, P and S were on average 6 to 7% larger than all-electron PySCF's, by up to 0.6 eV, and some metals' were off by as large a share or more. A small shift whose initial- and final-state parts nearly cancel can be off by a larger one. A member with unlike atoms of an element gives the sort that its note names. Unless the quantity names an element, that atom can be of another element from one member to the next, as the one that binds comes first. Outside metals each face has its own zero, its vacuum level, so a change of binding energy between faces includes that of their potentials, and spectra wouldn't show it as it stands. Members can differ in their site and coverage, and their own records have the known errors."], "members": [{"member": "bare C54-TiSi₂(001)", "note": "2p3/2 of Cl, bonded to Ti of the surface; counted from free TaCl5's Cl bonded to Ta (the mean of 5 such atoms, at 205.97 eV in r²SCAN, which lie from 205.54 to 206.26); its sort is unchecked against measurements", "r²SCAN": -4.15, "RPBE": -4.11, "PBEsol": -3.99}, {"member": "bare CoSi₂(111), ending in a Si–Co–Si trilayer", "note": "2p3/2 of Cl, bonded to Si and Co of the surface; counted from free TaCl5's Cl bonded to Ta (the mean of 5 such atoms, at 205.97 eV in r²SCAN, which lie from 205.54 to 206.26); its sort is unchecked against measurements", "r²SCAN": -1.97, "RPBE": -2.05, "PBEsol": -1.96}, {"member": "bare NiSi(010), in the setting Pnma, whose b is the shortest axis", "note": "2p3/2 of Cl, bonded to Si of the surface; counted from free TaCl5's Cl bonded to Ta (the mean of 5 such atoms, at 205.97 eV in r²SCAN, which lie from 205.54 to 206.26); its sort is unchecked against measurements", "r²SCAN": -2.63, "RPBE": -2.71, "PBEsol": -2.6}, {"member": "bare RuAl(110)", "note": "2p3/2 of Cl, bonded to Al and 2 Ru of the surface; counted from free TaCl5's Cl bonded to Ta (the mean of 5 such atoms, at 205.97 eV in r²SCAN, which lie from 205.54 to 206.26); its sort is unchecked against measurements", "r²SCAN": -2.33, "RPBE": -2.35, "PBEsol": -2.17}], "agreement": {"margin": 0.1, "all methods": {"on_each_member's_sign": {"agree": 4, "disagree": 0}, "on_each_pair's_order": {"agree": 6, "disagree": 0}}, "RPBE against r²SCAN": {"on_each_member's_sign": {"agree": 4, "disagree": 0}, "on_each_pair's_order": {"agree": 6, "disagree": 0}, "mean_difference": -0.035, "mean_absolute_difference_as_percent_of_the_mean_size": 2.0, "mean_absolute_difference_in_changes_between_members_as_percent_of_their_mean_size": 6.1}, "PBEsol against r²SCAN": {"on_each_member's_sign": {"agree": 4, "disagree": 0}, "on_each_pair's_order": {"agree": 6, "disagree": 0}, "mean_difference": 0.09, "mean_absolute_difference_as_percent_of_the_mean_size": 3.2, "mean_absolute_difference_in_changes_between_members_as_percent_of_their_mean_size": 8.5}}}, {"quantity": "shift from the substrate's own line, of a surface atom that the species has changed, in eV", "methods_and_checks": ["Plane-wave PAW DFT in VASP 6.6.1, as the difference of total energies with and without a core hole, corrected on a surface for the hole's periodic images. Each functional takes the same structure, which r²SCAN+rVV10 in our DFT code relaxed, mostly from a learned potential's proposal. Each element's binding energies are tied to one measured line, so the functionals' agreement on their size shows little, and it's their changes between members that test them. The runs have a frozen core, and on our test molecules r²SCAN's 2p shifts of Al, Si, P and S were on average 6 to 7% larger than all-electron PySCF's, by up to 0.6 eV, and some metals' were off by as large a share or more. A small shift whose initial- and final-state parts nearly cancel can be off by a larger one. A member with unlike atoms of an element gives the sort that its note names. Unless the quantity names an element, that atom can be of another element from one member to the next, as the one that binds comes first. Outside metals each face has its own zero, its vacuum level, so a change of binding energy between faces includes that of their potentials, and spectra wouldn't show it as it stands. Members can differ in their site and coverage, and their own records have the known errors."], "members": [{"member": "bare C54-TiSi₂(001)", "note": "2p3/2 of surface Ti bonded to 8 Si, and to Cl of the species; its sort is unchecked against measurements", "r²SCAN": 0.61, "RPBE": 0.55, "PBEsol": 0.55}, {"member": "bare CoSi₂(111), ending in a Si–Co–Si trilayer", "note": "2p3/2 of surface Si bonded to 2 Co, and to 2 Cl and Ta of the species; its sort is unchecked against measurements", "r²SCAN": 0.8, "RPBE": 0.72, "PBEsol": 0.72}, {"member": "bare NiSi(010), in the setting Pnma, whose b is the shortest axis", "note": "2p3/2 of surface Ni bonded to 4 Si, and to Cl and Ta of the species; its sort is unchecked against measurements", "r²SCAN": -0.78, "RPBE": -0.76, "PBEsol": -0.75}, {"member": "bare RuAl(110)", "note": "3d5/2 of surface Ru bonded to 6 Al and 4 Ru, and to Ta and Cl of the species; its sort is unchecked against measurements", "r²SCAN": 0.54, "RPBE": 0.5, "PBEsol": 0.5}], "agreement": {"margin": 0.1, "all methods": {"on_each_member's_sign": {"agree": 4, "disagree": 0}, "on_each_pair's_order": {"agree": 5, "disagree": 0, "too_close_to_tell": 1}}, "RPBE against r²SCAN": {"on_each_member's_sign": {"agree": 4, "disagree": 0}, "on_each_pair's_order": {"agree": 5, "disagree": 0, "too_close_to_tell": 1}, "mean_difference": -0.04, "mean_absolute_difference_as_percent_of_the_mean_size": 7.3, "mean_absolute_difference_in_changes_between_members_as_percent_of_their_mean_size": 6.7}, "PBEsol against r²SCAN": {"on_each_member's_sign": {"agree": 4, "disagree": 0}, "on_each_pair's_order": {"agree": 5, "disagree": 0, "too_close_to_tell": 1}, "mean_difference": -0.0375, "mean_absolute_difference_as_percent_of_the_mean_size": 7.7, "mean_absolute_difference_in_changes_between_members_as_percent_of_their_mean_size": 7.3}}}]}